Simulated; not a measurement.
{"formula": "SrBi6O4(PO4)4", "space_group": "P-1", "property": "point defect", "of": {"defect": "interstitial O"}, "method": {"name": "HSE06 supercell at one k-point, with the atoms held where r²SCAN left them after a search in PBEsol, and corrected for its size", "program": "VASP 6.6.1, with our DFT code for the band gap and the permittivities, and pydefect 0.10.1 for the correction", "known_error": "This sort of defect wasn't checked systematically, but donors' levels deeper than 0.1 eV were 0.3 eV from measured ones on average, and anion vacancies' 0.5 eV."}, "notes": ["Charges from +4 to −2 were calculated, in a supercell of 93 atoms whose images lie 10.1 Å apart. There, at one mean-value k-point, away from Γ, VASP relaxed 23 defect structures with PBEsol, and then, with r²SCAN, the best at each charge that the defect held. A relaxation stops, often at its first step in the second functional, once it is predicted to gain under 4 meV more in the first or 8 meV in the second, and that gain is counted. One that runs out of steps may have up to 50 meV left. The size correction (after Kumagai and Oba) uses a static permittivity of 17 to 58 by axis.", "Each charge's spin was chosen at a k-point that splits degenerate levels, and in PBEsol unless another came close there, so a higher one may be the true one. Only its likeliest places were calculated, so a lower one may have been missed. Only the nearest neighbours are listed, so longer bonds may be left out.", "In such a compound of Bi, HSE06's gap may be too wide as well as too narrow, and the levels' depths err with it.", "The remaining notes are on the crystal's structure and ground state.", "With spin–orbit coupling a gap in r²SCAN is usually too narrow, so it needn't be nearer the real one than the gap without."], "caution": "Some of these results are doubtful; see the notes after them.", "values": {"host_band_gap_eV": 4.93, "stable_charges": [3, 2, 0, -2], "further_charges_may_be_stable": true, "transition_levels": [{"charges": "+3/+2", "above_valence_band_eV": 0.75, "below_conduction_band_eV": 4.18}, {"charges": "+2/0", "above_valence_band_eV": 0.96, "below_conduction_band_eV": 3.97}, {"charges": "0/-2", "above_valence_band_eV": 2.24, "below_conduction_band_eV": 2.7}]}, "structure": {"cell": {"a": 6.979, "b": 7.625, "c": 9.215, "alpha": 107.25, "beta": 93.22, "gamma": 112.18}, "sites": [["Sr", "1a", 0, 0, 0], ["Bi", "2i", 0.1941, 0.6954, 0.6731], ["Bi", "2i", 0.3322, 0.1262, 0.5102], ["Bi", "2i", 0.4352, 0.7892, 0.0837], ["P", "2i", 0.0475, 0.2684, 0.7581], ["P", "2i", 0.3456, 0.3982, 0.2576], ["O", "2i", 0.0477, 0.7891, 0.4142], ["O", "2i", 0.1228, 0.8269, 0.1556], ["O", "2i", 0.1288, 0.261, 0.2782], ["O", "2i", 0.1493, 0.5005, 0.8333], ["O", "2i", 0.2123, 0.1779, 0.76], ["O", "2i", 0.3226, 0.9057, 0.9011], ["O", "2i", 0.353, 0.3261, 0.0844], ["O", "2i", 0.3737, 0.6196, 0.314], ["O", "2i", 0.4449, 0.9702, 0.6343], ["O", "2i", 0.4805, 0.6218, 0.6457]], "relaxed_in": "r²SCAN", "starting_structure": "a measured one from the Crystallography Open Database"}, "ground_state": {"method": "r²SCAN", "program": "our DFT code", "energy_above_hull_meV_per_atom": 0, "magnetic_order": "none"}, "notes_on_the_results": {"notes": ["VASP then ran HSE06 on seven of the defect's structures and on the perfect cell, with the atoms held. Those are the states that were stable in r²SCAN or might become so, and the hybrid hasn't tested any other charge. The valence-band top is the perfect cell's highest level, moved by r²SCAN's step from its k-point to the true top, and the gap of 4.9 eV is HSE06's by our DFT code. These values leave out spin–orbit coupling, which narrows the ground state's gap by 0.55 eV.", "As the Fermi level rises through the gap, the defect's charge goes from +3 to +2, then 0, then −2. (+3/+2) lies 0.75 eV above the valence-band top and 4.18 eV below the conduction-band bottom. (+2/0) lies 0.96 eV above the valence-band top and 3.97 eV below the conduction-band bottom. It takes more than one electron at once, but there the charge +1 lies 0.02 eV higher, so near that a negative U isn't shown. (0/−2) lies 2.24 eV above the valence-band top and 2.70 eV below the conduction-band bottom. It takes more than one electron at once (negative U), and there the charge −1 lies 0.58 eV higher.", "Counting from the valence-band top, the study from r²SCAN's energies, in the same gap, has (+4/+3) at 0.34 eV; (+3/+2) at 0.73 eV; (+2/+1) at 0.82 eV; (+1/0) at 0.98 eV; (0/−2) at 2.19 eV.", "At a charge of −2, it has 2 Bi at 2.14 Å and 1 Sr at 2.64 Å, and one Bi atom has moved 1.1 Å towards it. At a charge of 0, it has 1 O at 1.47 Å. At a charge of +2, it has 2 O at 1.45 Å, and 2 Bi atoms have moved 0.6 to 0.8 Å away from it. At a charge of +3, with one unpaired electron and 87% of the atoms' spin on three O, it has 2 O at 1.36 Å, and one Bi atom has moved 0.9 Å away from it.", "At a charge of +4, HSE06 leaves a force of 1.5 eV/Å, net of any in the perfect cell, on an atom of a localised state that misses being stable by 0.28 eV, so that state might gain up to some tenths of an eV by relaxing.", "The remaining notes are on the crystal's structure and ground state.", "Without spin–orbit coupling, a wide gap in r²SCAN of an oxide of Bi is typically within about 10% of the measured edge of absorption."]}, "run_times": {"this_property": ["Our DFT code, r²SCAN single point (31 atoms, 24 k-points): 7 s on 16 vCPUs (AMD EPYC).", "Our DFT code, HSE06 single point with band energies (31 atoms, 18 k-points, bands at 4 k-points): 3.6 min on 16 vCPUs (AMD EPYC).", "Our DFT code, r²SCAN single point with band energies (31 atoms, 60 k-points, bands at 4 k-points): 19 s on 16 vCPUs (AMD EPYC).", "Our DFT code, r²SCAN DFPT Γ-point phonons, permittivity and Born charges with their ground state (31 atoms, 24 k-points, further k-points of its own for the field's response): 2.0 min on 16 vCPUs (AMD EPYC).", "pydefect, finite-size charge corrections, 30 runs: 2 to 3 s each on 4 vCPUs, summing to 67 s.", "Its runs, timed or not, include those on the perfect crystal, and the semilocal search for the defect's structures."]}}